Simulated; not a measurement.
{"formula": "GaTe", "space_group": "C2/m", "property": "the optical frequencies, with the atoms that move in each", "method": {"name": "lattice dynamics at Γ, starting from the crystal as relaxed in PBE0", "program": "our DFT code", "run_in": "PBE0", "as_run": ["Our DFT code calculated the vibrations at Γ by perturbation theory in PBE0, for the relaxed crystal. The force constants come from a coarser k-mesh than usual, and are corrected by the change that r²SCAN shows between the two."], "in_general": "The harmonic frequencies at the zone centre of the primitive cell are calculated in the ground state's own method and magnetic order, for a metal or an insulator. They leave out the longitudinal shift, anharmonicity and the rest of the zone, so they can't show that a crystal is stable. Against 15 or more crystals' measurements, r²SCAN's and HSE06's highest frequency was typically 2 or 3% off, more if soft. Our DFT code gives the force constants, or VASP the forces on displaced atoms, from which our own scripts take them. The scripts impose the crystal's symmetry and the acoustic sum rule, and find the modes."}, "notes": ["Our DFT code calculated the vibrations at Γ by perturbation theory in PBE0, for the relaxed crystal. The force constants come from a coarser k-mesh than usual, and are corrected by the change that r²SCAN shows between the two."], "values": {"lowest_optical_vibration_at_Γ_in_cm⁻¹": 40, "highest_vibration_at_Γ_without_the_longitudinal_shift_in_cm⁻¹": 286}, "structure": {"cell": {"a": 18.723, "b": 4.105, "c": 11.02, "beta": 109.32}, "sites": [["Ga", "4i", 0.0621, 0, 0.0846], ["Ga", "4i", 0.2641, 0, 0.6937], ["Ga", "4i", 0.359, 0, 0.5864], ["Te", "4i", 0.0473, 0, 0.3194], ["Te", "4i", 0.3314, 0, 0.3344], ["Te", "4i", 0.3512, 0, 0.9395]], "relaxed_in": "PBE0", "starting_structure": "a measured one from the Crystallography Open Database"}, "notes_on_the_results": {"notes": ["Optical vibrations at Γ in cm⁻¹, each with the element that has the largest share of its kinetic energy: 40 (66% Te), 43 (65% Te), 44 (62% Te), 53 (70% Te), 53 (64% Te), 57 (63% Te), 66 (69% Te), 66 (65% Te), 70 (63% Te), 74 (58% Te), 89 (82% Te), 94 (60% Te), 107 (93% Te), 112 (91% Te), 115 (97% Te), 144 (50% Te), 153 (58% Te), 162 (57% Ga), 163 (65% Ga), 166 (63% Ga), 168 (64% Ga), 170 (64% Ga), 175 (64% Ga), 175 (65% Ga), 178 (71% Ga), 199 (72% Ga), 208 (69% Ga), 212 (77% Ga), 215 (73% Ga), 217 (81% Ga), 268 (96% Ga), 276 (95% Ga), 286 (93% Ga). In a polar crystal these are the transverse frequencies.", "Each element's frequency in cm⁻¹, if one of its atoms moved in every primitive cell, all in step, with the other atoms held, as a root mean square over sites and directions: Ga 178 and Te 116. The root mean square of all the frequencies at Γ, with the three acoustic ones as zero, is 150 cm⁻¹."]}, "run_times": {"this_calculation": ["Our DFT code, PBE0 DFPT Γ-point phonons with their ground state (12 atoms, 15 k-points): 37 min on 32 vCPUs (Intel Xeon).", "Our DFT code, r²SCAN DFPT Γ-point phonons with their ground state, 2 runs (12 atoms): 6.9 min (15 k-points) and 38 min (60 k-points) on 16 vCPUs (Intel Xeon).", "Together these used 32 vCPU-hours."]}}